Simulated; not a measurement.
{"formula": "Na2NpI6", "space_group": "R-3", "property": "Mössbauer parameters", "of": {"nucleus": "237Np"}, "method": {"name": "r²SCAN+rVV10", "program": "dft", "known_error": "In our tests its isomer shifts missed 6 measured ones by 6 mm/s on average, of a range of 92."}, "notes": ["The parameters are for atoms at rest. They are calculated with harder PAW data than usual. Velocities are for the γ ray of 59.54 keV. The coupling is eQVzz, for the ground level's tabulated quadrupole moment Q of +3886 mb (Stone, IAEA, INDC(NDS)-0833, 2021).", "The isomer shift is against NpAl₂, from the density at the nucleus by a straight line that is fitted to the measured shifts of 6 sites. So few sites, of which only one is in a metal, make the known error itself unsure. The one of Np(VI) was missed by 16 mm/s when it was left out of the fit. We haven't compared this nucleus's calculated couplings with measured ones.", "Spin–orbit coupling is left out, which can move the gradients at and beside Np and I. In our tests it moved some heavy elements' by next to nothing, and Bi's in Bi₂Se₃ by over half.", "The gradients are those of the magnetic state, whose order, uneven filling of the orbitals or slight distortion can give a site a gradient or an asymmetry that the structure's symmetry forbids.", "The remaining notes are on the crystal's structure and ground state.", "A partly filled 5f shell has several states in r²SCAN, and a calculation can end in one that is up to 0.1 eV per atom above the lowest, with another gap and another ranking of the magnetic orders.", "The ground state's moments on neptunium are the spins alone, without the orbital moments that spin–orbit coupling brings. The real moments on neptunium, and their order, may be quite different, or they may vanish.", "r²SCAN puts the filled 5f levels of neptunium too high and the empty ones too low, so the real gap may be much wider than r²SCAN's, as it was by 1.5 to 2 eV in our tests of three dioxides.", "With spin–orbit coupling a gap in r²SCAN+rVV10 is usually too narrow, so it needn't be nearer the real one than the gap without.", "r²SCAN+rVV10 can choose the wrong magnetic order, or give one to a crystal that really has none."], "caution": "The crystal's structure or ground state is in some doubt; see the notes after the results.", "structure": {"cell": {"a": 7.695, "c": 20.71}, "sites": [["Na", "6c", 0, 0, 0.3305], ["Np", "3a", 0, 0, 0], ["I", "18f", -0.0064, 0.3128, 0.9146]], "relaxed_in": "r²SCAN+rVV10", "starting_structure": "a calculated one, made by putting other elements into a structure from the Materials Project or the Crystallography Open Database and relaxing it with the learned potential PET-OMat"}, "values": {"sites": {"Np": {"isomer_shift_mm_per_s": 1, "quadrupole_coupling_mm_per_s": null}}}, "ground_state": {"method": "r²SCAN+rVV10", "program": "dft", "energy_above_hull_meV_per_atom": 0, "magnetic_order": "antiferromagnetic"}, "notes_on_the_results": {"notes": ["At Np the calculation gives a quadrupole coupling eQVzz of −4.01 mm/s, from Vzz = −2.05 along c and η = 0.02, with Vzz in 10²¹ V/m².", "No quadrupole coupling is given as a value, since the f shell may be partly filled, and this calculation can't be relied on for which of its orbitals are filled.", "No hyperfine field is given, since at Np it usually comes mostly from the 5f electrons' orbital moment, which needs spin–orbit coupling.", "The remaining notes are on the crystal's structure and ground state.", "The spins lie 7.7 Å or more apart and hardly couple, so they would be paramagnetic at all but the lowest temperatures.", "The ground state's band edges weren't searched for again with spin–orbit coupling, so its gap with that may be too wide."]}, "run_times": {"this_property": ["r²SCAN+rVV10 single point with electric field gradients (18 atoms, 64 k-points, spin-polarised, 800 eV cutoff): 25 min on 32 vCPUs (Intel Xeon)."]}}